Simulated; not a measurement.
{"property": "capture of carriers at a defect's level", "host": "wurtzite GaN", "formula": "GaN", "space_group": "P6_3mc", "defect": "Cd on a site of Ga next to In on a site of Ga", "symbol": "Cd_Ga–In_Ga", "level": "(0/-1)", "series": ["Capture at the levels of Cd_Ga–In_Ga in wurtzite GaN", "Capture at the (0/-1) level of Cd_Ga in wurtzite GaN, alone and with a neighbouring defect", "Capture at the (0/-1) level of In_Ga in wurtzite GaN, alone and with a neighbouring defect"], "method": "Every value is calculated by DFT, and not measured, in our plane-wave PAW DFT code. Each is under its method's name: the screened hybrid HSE06; DD-r²SCAN, which is r²SCAN with a share of 1/ε∞ = 0.184 of unscreened exact exchange; the middle-range hybrid HISS; or plain r²SCAN, whose gap is too narrow. The cell has 156 sites, on r²SCAN's lattice, with one mean-value k-point and smooth cutoffs centred on 480 eV (HSE06 and HISS) and 510 eV (DD-r²SCAN and r²SCAN). Each charge's start came from a search of many sites, shapes and spins in r²SCAN and HSE06, on an earlier build. HSE06 relaxed those starts. To find two states that a downhill path joins, one charge's structure is then given the other charge and relaxed. Each method relaxed both states at those spins, and followed each along the line through the minima, with closed shells kept unpolarised. Lower electronic states were searched for at both minima's structures, and not at the other points. The points take a looser SCF tolerance than the default, which moved a test's energy by under 0.2 meV. Where the carrier leaves its orbital on the defect, the difference of the two curves is extended as a straight line. Levels have Kumagai and Oba's correction (Phys. Rev. B 89, 195205), and count from that method's own band edges. The ions beyond the cell are added, as a second vibration that a point charge displaces, to the relaxation energies, Huang–Rhys factors, light, barriers and cross-sections. Cross-sections follow Alkauskas, Yan and Van de Walle (Phys. Rev. B 90, 075202), on each method's anharmonic curves. All take HSE06's electron–phonon coupling with the bands within 26 meV of the edge, uncorrected for the cell's charge, and a point charge's Sommerfeld factor at HSE06's harmonic mean mass. That analysis is by our own code. There is no spin–orbit coupling, dispersion term, vibrational entropy or narrowing of the gap by vibrations.", "lab_check": {"result": "This kind missed most of the marks that were set before it was compared with measurements. Only its levels passed. The figures are HSE06's, mostly for Si, Ge and GaN, and no gate oxide or silicon nitride was checked.", "levels": "Passed in HSE06 and DD-r²SCAN, and missed in the other two. 55 of 57 were found, and missed by 0.13 eV on average (10% of the gap), and by up to 0.67. DD-r²SCAN's missed by 0.13, HISS's by 0.18 and r²SCAN's by 0.28. Differences within a host missed by 0.14 eV, which is 90% of their mean size, though those over 0.2 eV had the right sign in 93% of pairs. The only three in oxides (Ga₂O₃ and ZnO) were all about 0.4 eV too shallow (34 to 71% of their depth). HSE06's gaps of GaN and AlN are 8% too narrow, and the other hybrids' 5 to 16% too wide. Oxides' gaps may be further off.", "relaxation_energies": "Missed. 20 were too large by 0.17 eV on average (53% of the measured mean), as an offset and not a factor, and the other hybrids' were larger still. In GaN about 0.07 eV of that comes from how the measured ones are defined. Changes within a host were good to 28%, and those over 0.1 eV had the right sign in 96% of pairs. Ten phonon energies were 37% too low, largely as they leave out the ions beyond the cell.", "light": "Missed. All 16 energies were too low, by 0.45 eV on average (17%; DD-r²SCAN's missed by 12% and HISS's by 11%) and by up to 1.3 in ZnO, though changes over 0.2 eV within a host all had the right sign. Ten widths in GaN were within 11% on average, but their order was unreliable.", "cross_sections": "Missed badly. 30 of 44 got a value. The 16 that release under three times their relaxation energy were off by a median factor of 10, and by up to 10⁵. The other 14 were off by a median factor of about 6,000, and by up to 10¹⁰ or more, nearly all too low, as were all 7 at attractive centres.", "barriers": "Missed. The cross-sections' own had a value for only 11, which missed by 0.02 eV on average, or as much as their size. Of the 16 classical barriers on the curves, 8 were under 0.1 eV, and the rest were 0.12 to 2.3 eV. So a high barrier or a small cross-section here doesn't show that the real capture is slow."}, "known_error": "A random sample, of 69 levels of 25 defects, was repeated in HSE06 in a cell about twice as large, at one k-point. In gaps over 2 eV the levels moved by 0.3% of the gap on average, the relaxation energies by 1.5% of their mean and the barriers by 5% of theirs. In narrower gaps those were 1.3%, 7% and 27%, the last mostly in a few cases. Cross-sections typically moved under twofold, but at worst by over 10⁵ (in Ge). By the later, fuller set of those repeats, about one in nine distances between the minima, and one in seven Huang–Rhys factors, moved by 10% or more. Searching 26 crossings in all coordinates changed their barriers by about 20% of their mean, and lowered 5 by over 0.1 eV. In a small cell, VASP's HSE06 repeated 172 sums of the two relaxation energies to 0.3% of their mean in the wider gaps, and to 0.5% in the narrower. In one more it ended in another electronic state, and was 55% higher. A barrier that rests on an extended curve is rough. Searching 61 defects again, with three times the random moves, found a lower state at 7 of their 183 stable charges (4%).", "definitions": "Q is the mass-weighted distance along the straight line from the higher charge's minimum (x = 0) to the lower's (x = 1). A charge's relaxation energy is its energy at the other's structure above its own minimum. Its phonon energy is from the cell's curvature along Q about that minimum, and its Huang–Rhys factor counts the phonons in its relaxation. A barrier on the curves is the least classical energy at which the two states meet, with the carrier at its band's edge. Tunnelling or a crossing off the line can make a real activation energy far lower, and a repulsive centre's field adds to it. Marcus's is (released − λ)²/4λ, for the mean relaxation energy λ, where the two are within twofold. A capture is inverted if it releases more than the final charge's relaxation energy. Light's energies are vertical ones, between the level and that band's edge. They're given where they lie in the gap and both charges keep the carrier on the defect, and don't show that it glows. A width is at half height, for a Gaussian. It takes one vibration along the line for all those in the cell, and so is narrower than they would give wherever soft and stiff ones both take part. A cross-section is for direct capture by many phonons alone, into one final structure, and is the coefficient over √(3kT/m), with the density-of-states mass. It leaves out capture through excited or hydrogen-like states, other vibrations, Auger capture and light, so a real one can be far larger. The carrier is taken to be in its band, though many oxides trap holes by themselves. A host's atom between the sites, with an empty site beside it, has sometimes just swung aside by about 1 Å, with its bonds whole. A small v is a vacancy.", "notes_with_values_in_HSE06_unless_they_name_another_method": ["Some of these results are doubtful; see the notes after them."], "band_gap_eV": {"HSE06": 3.21, "DD-r²SCAN": 3.69, "HISS": 4.06, "r²SCAN": 2.36}, "level_above_valence_band_eV": {"HSE06": 0.52, "DD-r²SCAN": 0.77, "HISS": 0.79, "r²SCAN": 0.27}, "distance_between_the_minima_u½Å": {"HSE06": 1.29, "DD-r²SCAN": 1.45, "HISS": 1.77, "r²SCAN": 0.69}, "longest_move_of_an_atom_Å": {"HSE06": 0.06, "DD-r²SCAN": 0.07, "HISS": 0.1, "r²SCAN": 0.03}, "part_of_each_relaxation_energy_from_ions_beyond_the_cell_eV": 0.14, "states": [{"charge": 0, "net_spin_μB": 1, "structure_in_HSE06": "One Cd lies on a 4-fold site of Ga, with 4 N at 2.14 to 2.25 Å. One In lies on a 4-fold site of Ga, with 4 N at 2.10 to 2.11 Å. Those two atoms are 3.19 Å apart.", "relaxation_energy_eV": {"HSE06": 0.31, "DD-r²SCAN": 0.36, "HISS": 0.5, "r²SCAN": 0.2}, "phonon_energy_meV": {"HSE06": 31, "DD-r²SCAN": 32, "HISS": 32, "r²SCAN": 31}, "Huang_Rhys_factor": {"HSE06": 7.0, "DD-r²SCAN": 8.3, "HISS": 13.0, "r²SCAN": 3.3}}, {"charge": -1, "net_spin_μB": 0, "structure_in_HSE06": "One Cd lies on a 4-fold site of Ga, with 4 N at 2.17 to 2.18 Å. Those two atoms are 3.24 Å apart.", "relaxation_energy_eV": {"HSE06": 0.43, "DD-r²SCAN": 0.5, "HISS": 0.65, "r²SCAN": 0.23}, "phonon_energy_meV": {"HSE06": 38, "DD-r²SCAN": 38, "HISS": 38, "r²SCAN": 38}, "Huang_Rhys_factor": {"HSE06": 9.0, "DD-r²SCAN": 11.0, "HISS": 15.0, "r²SCAN": 3.7}}], "electron_capture": {"reaction": "Cd_Ga–In_Ga(0) + e⁻ → Cd_Ga–In_Ga(-1)", "centre": "neutral", "energy_released_eV": {"HSE06": 2.69, "DD-r²SCAN": 2.92, "HISS": 3.27, "r²SCAN": 2.1}, "barrier_rests_on_an_extended_curve_in": "r²SCAN", "Marcus's_barrier_eV": {"HSE06": "over 2.5", "DD-r²SCAN": "over 2.5", "HISS": "over 2.5", "r²SCAN": "over 2.5"}, "emitted_light_eV": {"HSE06": 2.27, "DD-r²SCAN": 2.43, "HISS": 2.62, "r²SCAN": 1.87}, "its_width_at_0_K_eV": {"HSE06": 0.38, "DD-r²SCAN": 0.39, "HISS": 0.43, "r²SCAN": 0.31}, "absorbed_light_that_frees_the_carrier_eV": {"HSE06": 3.01, "DD-r²SCAN": 3.28, "HISS": 3.76, "r²SCAN": 2.29}, "doubts_on_the_cross_section": "In HSE06 the capture releases over three times its relaxation energy, where one vibration gives far too little, and other routes usually take over. The coupling along the line is very weak, as it is where symmetry forbids it, so other vibrations, or a band just past the edge, may carry the capture.", "direct_multiphonon_cross_section_at_300_K_cm²": {"HSE06": "under 1e-24", "DD-r²SCAN": "under 1e-24", "HISS": "under 1e-24", "r²SCAN": "under 1e-24"}, "in_HSE06": {"coupling_eV_per_u½Å": 0.0028, "coupling_taken_at": "Cd_Ga–In_Ga(-1)", "Sommerfeld_factor_at_300_K": 1.0}}, "hole_capture": {"reaction": "Cd_Ga–In_Ga(-1) + h⁺ → Cd_Ga–In_Ga(0)", "centre": "attractive", "energy_released_eV": {"HSE06": 0.52, "DD-r²SCAN": 0.77, "HISS": 0.79, "r²SCAN": 0.27}, "barrier_rests_on_an_extended_curve_in": "HSE06, DD-r²SCAN, HISS and r²SCAN", "barrier_on_the_curves_eV": {"HSE06": 0.05, "HISS": 0.04, "r²SCAN": 0.01}, "Marcus's_barrier_eV": {"HSE06": 0.02, "DD-r²SCAN": 0.07, "HISS": 0.02, "r²SCAN": 0.0}, "emitted_light_eV": {"HSE06": 0.21, "DD-r²SCAN": 0.41, "HISS": 0.29, "r²SCAN": 0.07}, "its_width_at_0_K_eV": {"DD-r²SCAN": 0.3}, "absorbed_light_that_frees_the_carrier_eV": {"HSE06": 0.95, "DD-r²SCAN": 1.26, "HISS": 1.44, "r²SCAN": 0.49}, "doubts_on_the_cross_section": "A value over 3.2e-14 cm² passes what s-wave scattering allows at 300 K, so it only shows that the capture is very fast.", "direct_multiphonon_cross_section_at_300_K_cm²": {"HSE06": 3.7e-14, "DD-r²SCAN": 4.8e-15, "HISS": 5.6e-14, "r²SCAN": 2.9e-14}, "its_range_among_the_hybrids_in_decades": 1.1, "in_HSE06": {"coupling_eV_per_u½Å": 0.031, "coupling_taken_at": "Cd_Ga–In_Ga(0)", "Sommerfeld_factor_at_300_K": 12.0, "coefficient_at_300_K_cm³_per_s": 3.7e-07, "cross_section_cm²": {"150 K": 6.6e-14, "450 K": 2.8e-14}, "its_activation_energy_near_300_K_eV": -0.02}}, "agreement_between_methods": {"the_level_lies": {"in the gap's lower half": "HSE06, DD-r²SCAN, HISS and r²SCAN"}, "the_lower_barrier_on_the_curves_is": {"the hole's": "HSE06, DD-r²SCAN, HISS and r²SCAN"}, "the_electron's_capture_is": {"inverted": "HSE06, DD-r²SCAN, HISS and r²SCAN"}, "the_hole's_capture_is": {"inverted": "HSE06, DD-r²SCAN, HISS and r²SCAN"}, "range_of_λ_among_the_hybrids_as_percent_of_its_mean": 44}, "atoms_in_HSE06": {"orbital_that_takes_the_carrier": "By Löwdin's projections at x = 0.5 and one k-point, which can make like atoms differ, it has 40% on N7 (mostly p), 15% on N3 (mostly p) and 5% on Cd1 (mostly d), and 6% on the half of the atoms that is furthest from the defect.", "bonds_and_near_distances_that_change_most_Å_from_0_to_-1": ["N7–Cd1 2.250 → 2.175", "N7–Ga1 1.949 → 1.894", "N7–Ga2 1.950 → 1.894", "Ga3–N7 1.942 → 1.898", "N3–In1 2.105 → 2.068", "N5–Cd1 2.141 → 2.174"], "columns": "atom | place at x = 0, in Å from the defect's middle | move to x = 1, in Å | moments at x = 0 and 1, in μB | Bader charges likewise", "nearest_atoms": ["Cd1 | -0.82 0.47 1.28 | 0.01 -0.01 0.06 | 0.07 0.00 | 1.02 1.00", "In1 | 0.82 -0.47 -1.28 | 0.00 0.00 -0.01 | 0.01 0.00 | 1.59 1.59", "N1 | 2.54 0.52 -1.97 | 0.01 0.01 -0.01 | 0.01 0.00 | -1.67 -1.67", "N3 | 0.99 -0.57 0.81 | 0.01 -0.01 -0.05 | 0.12 0.00 | -1.57 -1.64", "N4 | -0.92 0.53 -1.94 | 0.00 0.00 -0.02 | 0.00 0.00 | -1.66 -1.67", "N5 | -2.56 -0.57 0.61 | 0.00 0.00 -0.02 | 0.02 0.00 | -1.64 -1.66", "N6 | -0.78 2.51 0.62 | 0.00 0.00 -0.02 | 0.03 0.00 | -1.64 -1.66", "N7 | -0.77 0.44 3.53 | -0.01 0.01 -0.01 | 0.48 0.00 | -1.38 -1.66", "Ga1 | -2.42 -0.51 3.93 | 0.04 0.03 0.01 | 0.01 0.00 | 1.69 1.69", "Ga2 | -0.77 2.35 3.93 | 0.00 -0.05 0.01 | 0.01 0.00 | 1.69 1.69", "Ga3 | 0.88 -0.51 3.94 | -0.06 0.03 0.00 | 0.01 0.00 | 1.70 1.70"]}, "curves_in_HSE06": {"columns": "x | Q in u½Å | the cell's energy in eV above its own minimum, of Cd_Ga–In_Ga(0) | of Cd_Ga–In_Ga(-1). Brackets mark a point that the curve leaves out, as one charge's electrons are changing their state there or before it, and a dash one that wasn't obtained.", "points": ["-3.56 | -4.60 | 2.591 | 5.169", "-2.60 | -3.36 | 1.395 | 3.339", "-1.71 | -2.21 | 0.602 | 1.952", "-0.86 | -1.11 | 0.150 | 0.946", "0.00 | 0.00 | 0.000 | 0.283", "0.25 | 0.32 | 0.012 | 0.161", "0.50 | 0.65 | 0.047 | 0.072", "0.75 | 0.97 | 0.101 | 0.018", "1.00 | 1.29 | 0.170 | 0.000", "1.70 | 2.19 | (0.407) | 0.146", "2.41 | 3.11 | – | 0.610", "3.11 | 4.02 | – | 1.411", "3.84 | 4.95 | – | 2.612"]}, "host_crystal": {"primitive_cell_Å": ["3.1839 0.0000 0.0000", "-1.5920 2.7574 0.0000", "0.0000 0.0000 5.1846"], "supercell_matrix": [[3, -1, 1], [-2, -3, 2], [1, -2, -2]], "nearest_image_Å": 12.6, "means_over_directions_in_r²SCAN": {"optical_permittivity": 5.43, "static_permittivity": 9.95, "mean_longitudinal_optical_phonon_meV": 91}, "masses_of_one_band_and_valley_in_HSE06": {"electron": {"density_of_states": 0.2, "harmonic_mean": 0.2}, "hole": {"density_of_states": 1.4, "harmonic_mean": 0.51}}}, "notes_on_the_results": {"notes_with_values_in_HSE06_unless_they_name_another_method": ["In the search for starts this pair at -1 lay above its separated parts at every Fermi level, so there it isn't bound, and would last only while they can't move.", "In HISS the carrier changes its orbital on the defect between the minima. The curves keep to one orbital, so barriers beyond that change are less sure."]}, "run_times": ["HSE06 relaxation and search for lower electronic states in our DFT code, 3 runs (156 atoms): 20 to 26 s each on one H100.", "HSE06 in our DFT code: both charges' relaxations, the points of both curves, and the searches for lower electronic states (156 atoms): 194 s on one H100.", "HSE06 relaxation of the perfect supercell, and band edges in the primitive cell, in our DFT code (156 atoms): 19 s on one H200.", "HSE06 electron–phonon couplings with the band edges in our DFT code (156 atoms): 125 s on one H100.", "DD-r²SCAN in our DFT code: both charges' relaxations, the points of both curves, and the searches for lower electronic states (156 atoms): 201 s on one H100.", "DD-r²SCAN relaxation of the perfect supercell, and band edges in the primitive cell, in our DFT code (156 atoms): 17 s on one H200.", "HISS in our DFT code: both charges' relaxations, the points of both curves, and the searches for lower electronic states (156 atoms): 270 s on one H100.", "HISS relaxation of the perfect supercell, and band edges in the primitive cell, in our DFT code (156 atoms): 28 s on one H200.", "r²SCAN in our DFT code: both charges' relaxations, the points of both curves, and the searches for lower electronic states (156 atoms): 853 s on 32 vCPUs (AMD EPYC 9755).", "r²SCAN relaxation of the perfect supercell, and band edges in the primitive cell, in our DFT code (156 atoms): 12 s on one H200."]}